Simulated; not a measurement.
{"material": "amorphous As₁₈Ge₁₄Ga₆Se₆₂", "nominal_atomic_percent": {"As": 18.0, "Ga": 6.0, "Ge": 14.0, "Se": 62.0}, "how_its_cells_were_made": "A learned potential (a NEP) cooled 6 melts of about 100 atoms (starting temperature 1200 K) at 0.7 K/ps, under 0.3 GPa, and another, PET-MAD, annealed them. VASP, in r²SCAN+rVV10 without spin, then relaxed each glass's atoms and volume at 0 K. The melts were cooled under a load, which was chosen to bring six trial glasses near their measured densities. So fast a quench leaves more disorder than a real glass has, and the composition may really crystallise or unmix.", "cell": "Number 6 of 6. One cell's values scatter about the glass's.", "atoms_in_the_cell": {"As": 18, "Ga": 6, "Ge": 14, "Se": 62}, "structure": {"method": "A learned potential's quench, last relaxed in r²SCAN+rVV10 by our DFT code.", "cubic_cell_side_angstrom": 14.245, "positions_angstrom": {"As": [[9.92, 13.51, 7.54], [12.57, 12.98, 4.98], [11.34, 7.12, 3.24], [7.76, 2.81, 13.16], [5.05, 9.53, 9.53], [11.22, 2.84, 0.12], [5.42, 6.78, 12.51], [1.96, 10.0, 7.29], [8.16, 8.18, 10.8], [11.49, 11.39, 3.35], [9.62, 12.53, 0.37], [4.05, 3.52, 13.74], [13.45, 7.85, 7.82], [1.86, 3.08, 8.14], [10.64, 5.52, 11.77], [2.4, 7.67, 0.54], [10.14, 6.45, 6.66], [9.53, 10.22, 1.43]], "Ga": [[0.02, 12.77, 8.14], [5.75, 11.57, 6.85], [0.6, 10.51, 11.02], [0.57, 1.03, 5.65], [9.74, 3.71, 3.61], [11.69, 10.75, 8.64]], "Ge": [[0.59, 7.0, 3.71], [7.96, 2.05, 6.59], [1.65, 1.83, 11.26], [8.97, 2.01, 10.08], [5.01, 12.97, 2.16], [7.81, 6.71, 4.17], [12.23, 10.29, 13.85], [3.17, 5.04, 10.62], [6.35, 9.95, 3.63], [1.36, 4.17, 1.01], [5.55, 0.49, 4.49], [1.1, 0.55, 14.08], [1.75, 3.98, 4.7], [2.9, 11.65, 13.68]], "Se": [[13.87, 3.04, 4.75], [9.82, 1.89, 5.2], [6.15, 2.69, 5.2], [12.98, 8.29, 4.61], [1.67, 6.15, 5.71], [9.51, 8.41, 4.23], [6.07, 11.66, 9.23], [3.09, 4.28, 2.82], [6.7, 7.84, 8.91], [13.83, 5.64, 2.12], [7.12, 13.68, 3.02], [10.95, 4.87, 8.33], [0.45, 1.86, 1.62], [3.29, 7.25, 11.44], [7.56, 10.72, 5.52], [11.66, 2.86, 2.44], [3.82, 9.55, 0.02], [5.67, 7.68, 3.92], [13.2, 5.45, 7.86], [14.0, 0.71, 12.08], [1.18, 12.59, 0.76], [13.14, 12.02, 10.18], [11.39, 12.34, 13.0], [5.97, 2.57, 0.52], [4.29, 9.34, 7.12], [5.02, 12.73, 14.04], [2.17, 8.51, 2.77], [2.81, 2.21, 6.07], [1.25, 8.74, 9.32], [10.7, 3.14, 11.36], [4.95, 3.74, 11.52], [2.89, 1.26, 9.34], [6.43, 8.99, 12.32], [3.56, 4.85, 8.31], [7.89, 5.67, 6.32], [10.29, 8.87, 13.83], [0.54, 13.32, 4.27], [7.61, 14.15, 7.58], [7.95, 3.51, 8.53], [2.59, 11.83, 11.36], [10.79, 0.8, 9.19], [11.61, 8.41, 9.16], [3.2, 1.14, 12.95], [14.0, 9.12, 12.78], [10.85, 5.22, 14.18], [4.26, 11.06, 3.37], [8.08, 5.04, 2.53], [7.47, 0.95, 11.59], [1.06, 4.13, 11.24], [10.87, 13.42, 2.24], [13.08, 10.29, 1.84], [9.06, 1.9, 0.68], [9.47, 11.48, 8.72], [13.1, 11.18, 6.63], [11.28, 5.27, 4.83], [2.32, 12.15, 8.16], [4.63, 6.43, 0.54], [3.75, 0.62, 2.89], [7.15, 10.17, 1.37], [13.71, 0.76, 7.74], [4.49, 13.51, 6.23], [8.26, 5.84, 11.45]]}}, "density": {"method": "The volume that VASP's r²SCAN+rVV10 gave after the learned potential's quench.", "known_error": "It was about 4% under the measured density in 32 chalcogenide glasses and films.", "g_per_cm3": 4.41}, "thermal_conductivity": {"method": "Calculated by the harmonic theory of Allen and Feldman, in r²SCAN+rVV10 without spin, by our plane-wave PAW DFT code. That relaxed the cell's atoms again at its volume, to 0.003 eV/Å, and found its force constants by perturbation theory, at 420 eV and Γ. They were interpolated to 4×4×4 wavevectors, with the long-ranged forces of the Born charges. A mode's diffusivity sums its couplings to the others by the heat flux, and we gave that sum's delta function a Gaussian's standard deviation of 0.41 meV, which is four spacings of the lower half of the modes. The modes have Bose–Einstein statistics, and the structure is frozen at every temperature. Anharmonicity, the long free paths of sound waves, any electrons' heat and a film's interfaces are left out.", "known_error": "It usually reads low, and it failed its check on changes. For about 35 chalcogenide glasses and films at room temperature, it gave a median of about 0.75 of the measured value, and 0.6 to 1.15 for eight in ten. Most bulk selenides read about 0.7, as did Ge₂Sb₂Te₅, the best-measured film, while one laboratory's films and two Te-rich glasses mostly read high. It followed the changes among bulk Ge–Ga–Se glasses, but among like tellurides it did worse than assuming none. Other temperatures are unchecked, and many such glasses soften or crystallise below 600 K.", "at_300_k_w_per_m_k": 0.164, "along_x_y_and_z_at_300_k_w_per_m_k": [0.136, 0.158, 0.197], "by_temperature_w_per_m_k": {"100 K": 0.143, "150 K": 0.155, "200 K": 0.16, "250 K": 0.162, "300 K": 0.164, "400 K": 0.165, "500 K": 0.166, "600 K": 0.166}}, "dielectric_response": {"method": "Perturbation theory in r²SCAN+rVV10 by our DFT code, on one shifted k-point, with the ions' part from the harmonic modes at Γ. One soft mode can dominate that part in a cell.", "known_error": "These weren't checked against measurements, and defect levels in a quenched cell's gap can inflate them. In 99 chalcogenide cells the electronic constant was a median 6% above that of a method in VASP, and the static one 9%.", "electronic_dielectric_constant": 7.36, "static_dielectric_constant": 12.5, "mean_born_charges_e": {"As": 1.7, "Ga": 2.56, "Ge": 2.45, "Se": -1.29}}, "run_times": ["r²SCAN+rVV10 relaxation, perturbation theory with a field and Allen–Feldman sums in our DFT code (100 atoms): 3,719 s on 16 vCPUs (AMD EPYC)."]}